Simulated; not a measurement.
{"formula": "Ba2CaZn3Ge4", "space_group": "P-4m2", "property": "orbital make-up of the electronic states", "method": {"name": "r²SCAN, with Löwdin's projections of the states", "program": "our DFT code", "known_error": "In our tests on 61 crystals, our DFT code and VASP agreed within 0.05 eV on a centre and 1 point on a share nine times in ten, but another choice of orbitals often changes a share by 10 to 60% of itself, and typically moves a centre by 0.1 eV, or by 0.3 for an early metal's d and 0.7 for a metal's p."}, "notes": ["Our DFT code projects the states on free atoms' orbitals, made orthogonal by Löwdin's method, and our own script averages over energy, so counts and shares are approximate.", "A shell's centre is the mean energy of the middle 80% of its filled states, over all its element's atoms, and its marks are the means around their 10% and 90% points. Its count includes its share of the bonds, so a formally empty shell has one too.", "In our tests against measurement (in arXiv:1505.05245 and arXiv:2007.11150), r²SCAN put the d states of Zn and Cd 1.6 to 3.2 eV too high.", "Energies are from the Fermi level, and states are counted down to −17 eV. A shell may have gaps between its marks, so its centre is a mean and needn't be a level. Weight in a distant band can pull a mark far out, and the centre too.", "Densities of states are of both spins, and are converged to about 5%, except beside narrow peaks and in dips. Those at the Fermi level are averaged over about 0.1 eV, so beside a steep edge they take in its tail.", "The rest of the states lies in shells that aren't named, such as most elements' outer s, or in no orbital, as between the atoms. Most metals' empty p shells aren't projected on, so their neighbours' counts and shares take in part of that weight.", "The empty d shells of Ba and Ca are projected on for the shares, and not for the counts.", "The d shells of Ba and Ca are wide enough to take in part of the neighbours' states, so their weight at the Fermi level can be too high.", "These states are calculated without spin–orbit coupling, which would split Ba 5p."], "values": {"filled_shells": {"Ba 5p": {"electrons_per_atom": 6.0, "centre_eV": -13.35, "lower_mark_eV": -13.5, "upper_mark_eV": -12.6}, "Zn 3d": {"electrons_per_atom": 10.0, "centre_eV": -7.19, "lower_mark_eV": -7.6, "upper_mark_eV": -6.8}, "Ge 4s": {"electrons_per_atom": 1.7, "centre_eV": -7.85, "lower_mark_eV": -9.7, "upper_mark_eV": -3.8}, "Ge 4p": {"electrons_per_atom": 3.8, "centre_eV": -1.82, "lower_mark_eV": -5.6, "upper_mark_eV": -0.4}}, "states_at_the_fermi_level_per_eV_per_atom": 0.34, "mean_states_per_eV_per_atom_in_ranges_from_the_fermi_level": {"−1.5 to 0 eV": 0.64, "−0.3 to 0 eV": 0.39, "0 to 0.3 eV": 0.22, "0 to 1.5 eV": 0.26}, "shares_at_the_fermi_level_percent": {"Ge 4p": 64, "Ba 5d": 15, "Ca 3d": 10, "Ge 4s": 4, "Zn 3d": 1, "the rest": 5}, "states_at_the_fermi_level_per_eV_per_atom_of_its_element": {"Ba 5d": 0.26, "Ca 3d": 0.34, "Zn 3d": 0.017, "Ge 4s": 0.03, "Ge 4p": 0.55}}, "structure": {"cell": {"a": 4.601, "c": 11.251}, "sites": [["Ba", "2g", 0, 0.5, 0.2643], ["Ca", "1a", 0, 0, 0], ["Zn", "1b", 0.5, 0.5, 0], ["Zn", "2g", 0, 0.5, 0.6225], ["Ge", "1c", 0.5, 0.5, 0.5], ["Ge", "1d", 0, 0, 0.5], ["Ge", "2g", 0, 0.5, 0.8492]], "relaxed_in": "r²SCAN", "starting_structure": "a calculated one from the Alexandria database"}, "ground_state": {"method": "r²SCAN", "program": "our DFT code", "energy_above_hull_meV_per_atom": 115, "magnetic_order": "none"}, "notes_on_the_results": {"notes": ["Within 1.5 eV of the Fermi level the density of states, per eV and atom and averaged over about 0.1 eV, is highest (0.91) at −0.55 eV. It stays above half of that from −1.73 to −0.23 eV, which reaches beyond those 1.5 eV. Within 1.5 eV of the Fermi level it is lowest (0.11) at +0.50 eV."]}, "run_times": {"this_property": ["Our DFT code, r²SCAN single point with density of states, 2 runs (10 atoms, 256 k-points, 1,176-point k-mesh for the density of states): 35 to 42 s each on 16 vCPUs (AMD EPYC).", "Of these, the runs added for the analysis of the shells (methods run: r²SCAN) used 11 vCPU-minutes.", "Of these, the runs added for the analysis of the Fermi level (methods run: r²SCAN) used 9.3 vCPU-minutes.", "A calculation may also rest on runs that weren't added for it."]}}